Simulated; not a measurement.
{"formula": "BaMg2Ga2", "space_group": "I4/mmm", "property": "Bader charges", "method": {"name": "r²SCAN, with Bader's analysis of the density", "program": "our DFT code", "known_error": "In our tests on over 100 crystals, our DFT code's and VASP's mean charges of an element differed by 0.01 e in the median, and by about 0.3 e at most, in perchlorates, where our DFT code's match a calculation with all the electrons."}, "notes": ["A Bader charge is not an oxidation state: in a salt it's usually smaller, and in an alloy it also counts how the atoms share the space.", "Our own script averages the atoms' charges, and gives any maximum of the density on a bond between two like atoms of a non-metal or metalloid to those atoms.", "Electrons between the atoms, as in an electride, count as an atom's unless the density has a maximum there."], "values": {"mean_charges_e": {"Ba": 1.17, "Mg": 1.32, "Ga": -1.9}, "mean_basin_volumes_Å3": {"Ba": 28.9, "Mg": 9.7, "Ga": 40.3}}, "structure": {"cell": {"a": 4.722, "c": 11.565}, "sites": [["Ba", "2a", 0, 0, 0], ["Mg", "4d", 0, 0.5, 0.25], ["Ga", "4e", 0, 0, 0.3894]], "relaxed_in": "r²SCAN", "starting_structure": "a calculated one from the Open Quantum Materials Database"}, "ground_state": {"method": "r²SCAN", "program": "our DFT code", "energy_above_hull_meV_per_atom": 0, "magnetic_order": "none"}, "run_times": {"this_property": ["Our DFT code, r²SCAN single point with Bader charges (5 atoms, 864 k-points): 13 s on 4 vCPUs (AMD EPYC)."]}}